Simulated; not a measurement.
{"fragment": "cyclo[CCCHCHCHCHCHCH]", "formula": "C8H6", "face": "IrSi(011)", "about": "Part of a network of reactions for the thermal atomic layer deposition of IrSi on itself. The slab was cut from the crystal at rev-vdW-DF2's lattice (a = 5.556, b = 3.295, c = 6.265 Å), and is 7.4 Å thick, with its lowest 50% of atoms held and Si outermost. In rev-vdW-DF2 it had the lowest surface energy, by only 1 to 3%, of 38 endings of 9 low-index faces that aren't polar, each in its smallest cell, at chemical potentials midway between those of the film's equilibria with its two neighbouring solids. In rev-vdW-DF2's tests of this slab with Cl, CO and an adatom, a finer k-mesh than the energies' moved an energy of adsorption by up to 0.03 eV (1.6%), and more held layers by 0.07 eV (4.1%), where the percentages are of those energies' mean size.", "method": "Plane-wave PAW DFT. rev-vdW-DF2 made the structures and vibrations, from starts that learned potentials proposed, and r²SCAN+rVV10, optB88-vdW and RPBE are single points on those structures. optB88-vdW is close kin to rev-vdW-DF2, so their agreement shows little, and RPBE has no dispersion, so it binds large fragments too weakly. A star marks what is adsorbed. Each fragment is alone in its cell on a clean face, where a film that grows is crowded and rough. Energies are electronic, with no zero-point energy unless they say so. The slab is Ir48Si48, with its lowest 48 atoms held, in a cell of 1.57 nm² by 25 Å, with a dipole correction. Its k-mesh is 2×2 shifted for structures and 2×2 shifted for energies, which are extrapolated from a Gaussian smearing of 0.2 eV. Each energy had a search for lower electronic states. rev-vdW-DF2's also tested for a magnet, and the other methods have spin only where it found one. Free molecules and solids were relaxed in rev-vdW-DF2 too, in cells and meshes of their own, and each method has one cutoff for them and the slab. Atoms count as bonded within 1.22 times the sum of their covalent radii plus 0.1 Å, and hollows of different stacking aren't told apart. Wavenumbers are with the slab held still, so by the reduced mass the stretch of a bond to one of its atoms is too low, by up to about half where that atom is much the lighter.", "search": "The learned potential PET-MAD relaxed 112 starts, which were made by docking it at random sites. It then tried 96 changes to the lowest. Another learned potential relaxed 144 more starts. DFT relaxed 5 of the proposed structures.", "known_errors": ["Against 9 binding energies of H, O and small molecules on Ru, Rh and Ir, derived from measurements, the mean absolute error was 0.33 eV (29% of the mean size) in rev-vdW-DF2, 0.49 (43%) in r²SCAN+rVV10, 0.33 (29%) in optB88-vdW and 0.29 (25%) in RPBE. In rev-vdW-DF2, all of them were too strong. RPBE's error is mostly that of NH₃ and two alkanes, which it binds too weakly or not at all. In rev-vdW-DF2, 7 differences between them of over 0.2 eV (0.61 on average) were 25% off, and 100% had the right sign. So rev-vdW-DF2 missed our pass mark (0.2 eV and 25%, with differences under 50% off and 85% right in sign). Trends between faces are barely tested. No measured case had a halogen, a precursor or a large ligand, or was on Mo or a compound.", "A random 75 early fragments were searched again, about three times as hard and from another seed. In rev-vdW-DF2 that found a state over 0.1 eV lower (3% of a mean formation energy) in 6 of them, by at most 0.8 eV. The larger ones among them had had about 50 to 65 starts on PET-MAD, where later ones have 112."], "first_starts_that_became_something_else_on_PET-MAD": {"[C]1[CH][CH][CH]2[CH][CH][CH][C]12*": 6, "[C]1[C][CH]2[CH][CH][CH][CH]2[CH]1*": 3, "[C]1[C]2[CH][CH][CH][CH][CH][CH]12*": 2, "[C]1[CH][CH][CH][CH]2[CH][CH][C]12*": 1, "others": 1}, "formation_energy_eV": {"reaction": "8 CH4(g) → cyclo[CCCHCHCHCHCHCH]* + 13 H2(g)", "rev-vdW-DF2": 9.63, "r²SCAN+rVV10": 10.63, "optB88-vdW": 9.76, "RPBE": 12.3, "range": "2.67 eV, 25% of their mean size (1.00 eV without RPBE)", "signs": "agree"}, "in_rev-vdW-DF2": {"bonded": "C to 1 Ir (×3); C to 1 Ir and 1 Si; C to 1 Si", "bonds_to_the_slab_Å": {"C1–Ir(s)": [2.02], "C2–Si(s)": [2.01], "C2–Ir(s)": [2.31], "C3–Ir(s)": [2.27], "C5–Ir(s)": [2.23], "C7–Si(s)": [1.94]}, "own_bonds_Å": {"C1–C2": 1.44, "C2–C3": 1.43, "C3–C5": 1.5, "C5–C7": 1.56, "C7–C9": 1.49, "C9–C11": 1.35, "C1–C13": 1.39, "C11–C13": 1.45}, "bader_charge_e": -1.38, "bader_charges_e": {"C1": -0.16, "C2": -0.58, "C3": -0.07, "C5": -0.07, "C7": -0.56, "C9": -0.02, "C11": -0.02, "C13": -0.07}, "work_function_eV": {"clean": 4.95, "with_it": 4.59}, "d_band_centre_of_the_bonded_atoms_when_clean_eV": -2.1, "largest_move_of_a_slab_atom_Å": 0.3, "poses_and_their_eV_above_it_on_the_structures_mesh": [["C to 1 Ir (×3); C to 1 Ir and 1 Si; C to 1 Si", 0.0], ["C to 1 Ir and 1 Si; C to 2 Ir; C to 1 Ir; C to 1 Si", 0.11], ["C to 1 Ir and 1 Si; C to 2 Ir; C to 1 Ir (×3); C to 1 Si", 0.21], ["C to 1 Ir and 1 Si (×2)", 0.32], ["C to 1 Si (×2); C to 1 Ir", 0.44]], "structure_Å": "C1 0.00 0.00 0.95; C2 0.21 1.40 1.20; C3 1.44 2.06 1.49; H4 1.37 3.03 2.01; C5 2.84 1.51 1.48; H6 3.48 2.24 1.98; C7 3.15 0.08 2.01; H8 4.19 0.13 2.37; C9 2.32 -0.56 3.07; H10 2.82 -0.70 4.04; C11 1.08 -1.09 2.95; H12 0.69 -1.66 3.79; C13 0.28 -1.11 1.73; H14 -0.28 -2.03 1.53; Ir(s) -0.69 -0.04 -0.95; Ir(s) 0.97 2.50 -0.69; Si(s) -1.32 2.32 0.28; Ir(s) 3.59 1.57 -0.62; Si(s) 3.37 -0.73 0.27"}, "run_times": ["a search for a fragment's poses with the learned potential PET-MAD (110 atoms): 931 s on 16 vCPUs (AMD EPYC).", "relaxations with a learned potential, and not DFT (110 atoms): 20 s on one shared H100.", "rev-vdW-DF2 relaxation of a slab, 6 runs (96 to 110 atoms): 55 to 213 s each on 16 vCPUs (AMD EPYC, Intel Xeon).", "rev-vdW-DF2 single point on a slab, with a search for lower electronic states, 3 runs (96 to 110 atoms): 29 to 365 s each on 16 vCPUs (AMD EPYC, Intel Xeon).", "r²SCAN+rVV10 single point on a slab, with a search for lower electronic states, 2 runs (96 to 110 atoms): 116 to 147 s each on 16 vCPUs (AMD EPYC).", "optB88-vdW single point on a slab, with a search for lower electronic states, 2 runs (96 to 110 atoms): 31 to 56 s each on 16 vCPUs (AMD EPYC, Intel Xeon).", "RPBE single point on a slab, with a search for lower electronic states, 2 runs (96 to 110 atoms): 21 to 148 s each on 16 vCPUs (AMD EPYC, Intel Xeon).", "rev-vdW-DF2 force constants of an adsorbate by finite differences in the DFT code, 3 runs (110 atoms): 582 to 803 s each on 16 vCPUs (AMD EPYC)."]}